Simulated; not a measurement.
{"formula": "Ca3ZnCoO6", "space_group": "C2/c", "property": "a calculation that gave no result", "of": {"calculation": "magnetocrystalline anisotropy", "settings": {"functional": "r2SCAN", "self-consistent": false}}, "method": {"name": "magnetocrystalline anisotropy, for the crystal as relaxed in r²SCAN+U (U = 2.3 eV on Co)", "program": "dft"}, "notes": ["The remaining notes are on the crystal's structure and ground state.", "The crystal's structure is within 0.1 Å of space group R-3c.", "In our tests on oxides, the gap in r²SCAN with a U missed measured ones by 0.5 eV on average, and was about as often too wide as too narrow.", "r²SCAN+U can choose the wrong magnetic order, or give one to a crystal that really has none.", "With a U, an order of the d orbitals can distort a crystal far more than it really does."], "structure": {"cell": {"a": 8.734, "b": 9.015, "c": 6.344, "beta": 92.37}, "sites": [["Ca", "4e", 0, 0.1152, 0.25], ["Ca", "8f", 0.1832, 0.4322, 0.3848], ["Zn", "4e", 0, 0.7474, 0.25], ["Co", "4c", 0.25, 0.25, 0], ["O", "8f", 0.0677, 0.3517, 0.0486], ["O", "8f", 0.1301, 0.0852, 0.9197], ["O", "8f", 0.2294, 0.3152, 0.7141]], "relaxed_in": "r²SCAN+U (U = 2.3 eV on Co)", "starting_structure": "a guess, made by putting other elements into another crystal's structure, and relaxing or resizing it with learned potentials"}, "ground_state": {"method": "r²SCAN+U", "program": "dft", "energy_above_hull_meV_per_atom": 3, "magnetic_order": "antiferromagnetic"}, "notes_on_the_results": {"notes": ["The anisotropy is not settled, since second variation comes out unstable, and self-consistent runs alone aren't made for an order of so low a symmetry. The finest k-mesh has 54 points, with a smearing of 0.05 eV. An unstable response may be the method's fault, or the calculated collinear order may be no minimum.", "The remaining notes are on the crystal's structure and ground state.", "The crystal's relaxation began in space group R-3c with 22 atoms in the primitive cell, and didn't keep that symmetry."]}, "run_times": {"this_calculation": ["r²SCAN single point with force-theorem magnetic anisotropy, stopped by an error, 3 runs (22 atoms, 42 k-points, spin-polarised): 65 to 93 s each on 16 vCPUs (AMD EPYC), summing to 3.9 min.", "r²SCAN single point, 2 runs (22 atoms, spin-polarised): 38 s (54 k-points) and 39 s (42 k-points) on 16 vCPUs (AMD EPYC).", "pymatgen, Ewald sums of magnetic dipoles: 1 s on 4 vCPUs (AMD EPYC).", "Together these used 82 vCPU-minutes."]}}